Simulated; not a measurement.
{"formula": "Cu3Ag", "space_group": "Pm-3m", "property": "Bader charges", "method": {"name": "r²SCAN, with Bader's analysis of the density", "program": "our DFT code", "known_error": "In our tests on over 100 crystals, our DFT code's and VASP's mean charges of an element differed by 0.01 e in the median, and by about 0.3 e at most, in perchlorates, where our DFT code's match a calculation with all the electrons."}, "notes": ["A Bader charge is not an oxidation state: in a salt it's usually smaller, and in an alloy it also counts how the atoms share the space.", "Our own script averages the atoms' charges, and gives any maximum of the density on a bond between two like atoms of a non-metal or metalloid to those atoms.", "Electrons between the atoms, as in an electride, count as an atom's unless the density has a maximum there."], "caution": "The crystal's structure or ground state is in some doubt; see the notes after the results.", "values": {"mean_charges_e": {"Cu": 0.06, "Ag": -0.18}, "mean_basin_volumes_Å3": {"Cu": 12.1, "Ag": 15.6}}, "structure": {"cell": {"a": 3.727}, "sites": [["Cu", "3c", 0, 0.5, 0.5], ["Ag", "1a", 0, 0, 0]], "relaxed_in": "r²SCAN", "starting_structure": "an ordered model of a disordered alloy, made by putting other elements into a structure from the Materials Project or the Crystallography Open Database and relaxing it with the learned potential PET-OMat"}, "ground_state": {"method": "r²SCAN", "program": "our DFT code", "energy_above_hull_meV_per_atom": 101, "magnetic_order": "none"}, "notes_on_the_results": {"notes": ["The remaining notes are on the crystal's structure and ground state.", "Another structure of this formula, one from OQMD in space group P4/nmm, lies 43 meV per atom below the crystal."]}, "run_times": {"this_property": ["Our DFT code, r²SCAN single point with Bader charges (4 atoms, 4,394 k-points): 11 s on 4 vCPUs (AMD EPYC)."]}}